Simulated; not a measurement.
{"property": "formation energy and charge levels of a defect in a 2D semiconductor or insulator", "host": "monolayer TiS₃ (ZrSe₃ type)", "formula": "TiS3", "defect": "an adatom of O", "symbol": "O_ad", "series": ["Adatoms on monolayer TiS₃, with what is put in changing", "Monolayers with O as an adatom, with the host changing"], "method": "Plane-wave PAW DFT in our DFT code, on a free-standing monolayer that repeats only in its plane, with no symmetry and no vibrations. r²SCAN+rVV10 made 104 rough relaxations in a cell of 64 sites at one k-point, from different sites, remade bonds, random moves and net spins, and from the lowest neutral shapes among 120 relaxations in the learned potential PET-MAD and in another. r²SCAN+rVV10 relaxed the lowest few at each charge in the main cell of 192 sites at Γ, and HSE06, which has no dispersion here, relaxed the lowest few of those, and each charge's shape at the next. r²SCAN+rVV10 also tried HSE06's lowest. rev-vdW-DF2 relaxed only r²SCAN+rVV10's lowest, or failing that HSE06's. Each of these three functionals has its own lattice, which is held. Forces were brought under 0.025 eV/Å. The charges from −2 to +2 were tried. The screened hybrid is a single point on HSE06's structure. It is r²SCAN with a share of exact exchange that follows the sheet's calculated screening, from 8% at short range to 100% at long range. Spin–orbit coupling is only in the values that name it, which are single points with any moment along the normal. Each listed charge's lowest state in the main cell was tested by our DFT code's search for lower electronic states. A charged cell is corrected to a lone defect by our own form of the dielectric-slab correction (after Komsa and others, Phys. Rev. X 4, 031044), with r²SCAN+rVV10's static polarisabilities and the far atoms' potentials.", "lab_check_and_known_error": "This kind missed its lab check for levels, sites and ionisation energies, and passed it for the type of doping. The levels were measured by tunnelling in Mo and W dichalcogenides on substrates, while these sheets are free, and are themselves uncertain by 0.1 to 0.35 eV. With spin–orbit shifts added, HSE06's one-electron levels missed 21 measured depths by 0.30 eV on average (14% of the gap, against a mark of 10%), mostly by being shallower, and ordered 87% of clearly different pairs rightly. Its charge transition levels missed 12 by 0.29 eV (15%), the screened hybrid's by 0.27 (14%), and both ordered only 55% rightly. HSE06 had the measured type of doping in 24 of 26 cases, and the site, shape or spin in 10 of 14, some of them measured on thicker crystals, and two hosts' ionisation energies missed by 3% on average. Before doubtful measurements were set aside those were 25 of 29, 10 of 15 and, for three hosts, 6%. No formation energy was checked against a measurement. In r²SCAN+rVV10, and mostly in Mo and W dichalcogenides, a cell about twice as large moved formation energies and levels by 0.02 eV on average (under 1% of the mean energy or gap), though a shallow carrier's can move by 0.2. In that functional VASP repeated 49 formation energies to 0.02 eV on average (0.7% of their mean size), and 99 levels to under 0.01 eV (0.3% of the gap). In 59 cases from across this kind, a search with three times the starts found an HSE06 state that was over 0.1 eV lower (4% of a typical gap) at 10 of 195 charges, by up to 0.85 eV, though at none in a Mo or W dichalcogenide.", "definitions": "A defect counts as named while its guests stay near their sites and no other atom leaves its own by most of a bond. Other defects of the same atoms, such as swaps, weren't searched in full. Charge transition levels are thermodynamic, between the lowest shapes and spins found at each charge, and include the weakly screened energy of charging a sheet in vacuum. Of the band gaps, only the screened hybrid's and G₀W₀'s have that energy too, so a level just beyond another method's edge (a negative depth) can be inside a free sheet's gap. The screened hybrid's depths can be a few tenths of an eV too large, as its gap is mostly wider than G₀W₀'s and lacks spin–orbit coupling. A substrate or a dielectric would narrow the gap, and make donors and acceptors shallower. A carrier spreads over the cell if its mean weight on the outer half of the atoms is over 60% of that on all. A charge that is only such a carrier isn't counted, and a method that doesn't hold a charge has no value for its levels. A defect that is positive at mid-gap acts as a donor, and one that is negative as an acceptor, while a neutral one may still be a deep trap. There two charges are given where a level lies within 0.1 eV, and a neutral defect's spread carrier counts as given up. The screening length is 2π times the in-plane polarisability. One-electron levels are Kohn–Sham eigenvalues above that method's valence band, aligned by the far atoms with no charge correction. They're among the ten bands on either side of the last filled one, less those that spread over the cell. Without spin or spin–orbit coupling each holds two electrons. HSE06's solid reservoirs have r²SCAN+rVV10's cells, which are scaled to its own minimum unless they hold layers, chains or molecules. In a limit that is rich in one of the host's elements, the monolayer sets the other's, and no further compound is considered. A method in which the monolayer is unstable against its elements has no such limits. Heights count from the bent sheet, and nearest atoms are in Å from the defect's middle, with z along the normal. Moments are Hirshfeld's. A small v is a vacancy.", "notes": ["In HSE06 and r²SCAN+rVV10 neutral O_ad is metastable, since the same atoms are lower as another defect, which is described at the end. No barrier between them was calculated, and no other neutral value is of that form.", "O_ad(+1) is counted, in r²SCAN+rVV10 and the runs that start from it, with another shape. There: One S lies 1.74 Å outwards and 0.25 Å sideways from a site of S, with 1 O at 1.47 Å and 1 S at 2.11 Å. From it, that site's other neighbours are 2 Ti at 3.92 and 4.04 Å. One O lies 2.37 Å outwards and 1.20 Å sideways from a site of S, with 1 S at 1.47 Å.", "At the charge +2 the atoms ended in HSE06 as another defect than when neutral, or didn't settle, so the levels and the stable charges leave it out.", "At the charge -1, r²SCAN+rVV10 didn't hold a further electron at the defect.", "At the charge -2, r²SCAN+rVV10 didn't hold a further electron at the defect."], "host_values": {"lattice_constants_Å": {"HSE06": [3.395, 5.007], "r²SCAN+rVV10": [3.401, 5.007], "rev-vdW-DF2": [3.396, 4.993]}, "bonds_in_HSE06_Å": {"S–S": [2.03], "Ti–S": [2.44, 2.47, 2.66]}, "band_gap_eV": {"HSE06": 1.09, "screened hybrid": 1.51, "r²SCAN+rVV10": 0.52, "rev-vdW-DF2": 0.3, "r²SCAN+rVV10 with spin–orbit coupling": 0.52, "G₀W₀ from r²SCAN, on HSE06's structure": 1.37}, "valence_band_from_the_vacuum_eV": {"HSE06": -5.76, "screened hybrid": -6.03, "r²SCAN+rVV10": -5.59, "rev-vdW-DF2": -5.58, "r²SCAN+rVV10 with spin–orbit coupling": -5.59}, "static_screening_length_in_r²SCAN+rVV10_Å": 69.6, "formation_energy_eV_per_formula_unit": {"HSE06": -4.48, "r²SCAN+rVV10": -4.47, "rev-vdW-DF2": -4.16}}, "formation_energy_when_neutral_eV": {"caution": "Some of these results are doubtful; see the notes after them.", "from O₂ gas": {"HSE06": -0.17, "r²SCAN+rVV10": -0.41, "rev-vdW-DF2": -0.45}, "notes_on_the_results": {"caution": ["At the charge 0 the same atoms were 0.4 eV lower as another defect, in HSE06, which isn't counted."]}}, "energy_released_as_the_free_neutral_atom_joins_the_sheet_eV": {"HSE06": 2.89, "r²SCAN+rVV10": 3.24, "rev-vdW-DF2": 3.53}, "charge_with_the_Fermi_level_at_mid_gap": {"HSE06": "0", "screened hybrid": "0", "r²SCAN+rVV10": "0", "rev-vdW-DF2": "0"}, "charges_stable_within_the_gap": {"HSE06": [1, 0], "screened hybrid": [1, 0]}, "charge_transition_levels": [{"transition": "(+1/0)", "caution": "Some of these results are doubtful; see the notes after them.", "from_the_vacuum_eV": {"HSE06": -5.42, "screened hybrid": -5.55, "r²SCAN+rVV10": -5.66, "rev-vdW-DF2": -5.79, "r²SCAN+rVV10 with spin–orbit coupling": -5.66}, "above_the_valence_band_eV": {"HSE06": 0.34, "screened hybrid": 0.47, "r²SCAN+rVV10": -0.07, "rev-vdW-DF2": -0.21, "r²SCAN+rVV10 with spin–orbit coupling": -0.08}, "below_the_conduction_band_eV": {"HSE06": 0.75, "screened hybrid": 1.03, "r²SCAN+rVV10": 0.59, "rev-vdW-DF2": 0.5, "r²SCAN+rVV10 with spin–orbit coupling": 0.6}, "notes_on_the_results": {"caution": ["At the charge +1, r²SCAN+rVV10 has another shape or spin than HSE06, and rev-vdW-DF2 starts from that. At the charge 0 the same atoms were 0.4 eV lower as another defect, in HSE06, which isn't counted."]}}], "agreement_of_the_methods": "HSE06, r²SCAN+rVV10 and rev-vdW-DF2 agree on the sign of the formation energy from the elements, and span 0.28 eV, or 62% of the largest. HSE06, screened hybrid, r²SCAN+rVV10 and rev-vdW-DF2 agree on its charge at mid-gap. From the vacuum, the 4 functionals' (+1/0) levels span 0.37 eV, or 34% of HSE06's gap.", "states": [{"charge": 1, "method": "HSE06", "net_spin_μB": 1, "structure": "One S lies 1.82 Å outwards and 0.39 Å sideways from a site of S, with 1 O at 1.47 Å and 1 S at 2.10 Å. From it, that site's other neighbours are 2 Ti at 3.96 and 4.06 Å. One O lies 2.55 Å outwards and 1.30 Å sideways from a site of S, with 1 S at 1.47 Å.", "largest_moments_μB": ["S 0.50", "O 0.35", "S 0.06"], "Bader_charges_e": ["S +1.25", "O -1.15"], "one_electron_levels_in_the_gap_eV": {"HSE06": [], "r²SCAN+rVV10 with spin–orbit coupling": []}, "charge_correction_eV": 0.69, "nearest_atoms": ["S 0.45 -0.04 4.59", "O -0.80 -0.28 5.31", "S 0.36 -0.99 2.72", "Ti 2.24 -0.68 1.11", "Ti -1.56 -0.68 1.11", "S 0.35 3.21 2.77", "S 2.04 1.78 0.42", "S -1.35 1.78 0.42", "S 3.68 0.32 2.75", "S -3.00 0.32 2.74", "S 0.34 -0.69 -0.47", "S -3.07 -1.69 2.72"]}, {"charge": 0, "method": "HSE06", "net_spin_μB": 0, "structure": "One O lies 1.23 Å beyond the sheet's outer plane of atoms, leaning from its nearest atom, with 1 S at 1.47 Å.", "Bader_charges_e": ["O -1.26"], "one_electron_levels_in_the_gap_eV": {"HSE06": [], "r²SCAN+rVV10 with spin–orbit coupling": []}, "nearest_atoms": ["O 0.00 0.00 4.06", "S 0.00 0.69 2.77", "S -0.01 -2.50 2.92", "S -0.01 2.72 2.78", "S 3.37 0.63 2.84", "Ti 1.76 1.66 1.33", "S -3.38 0.63 2.84", "Ti -1.77 1.66 1.33"], "next_states_found": [{"higher_by_eV": {"HSE06": 0.1}, "net_spin_μB": 0, "structure": "One O lies 1.83 Å beyond the sheet's outer plane of atoms, leaning from its nearest atom, with 1 S at 1.48 Å. Of the host's atoms, these have drawn apart: S–Ti from 2.47 to 3.48 Å."}]}], "lowest_neutral_shapes_of_the_search": [{"method": "r²SCAN+rVV10, roughly, in the small cell", "above_the_lowest_eV": 0.0, "net_spin_μB": 0, "structure": "One O lies 1.34 Å beyond the sheet's outer plane of atoms, leaning from its nearest atom, with 1 S at 1.48 Å."}, {"method": "r²SCAN+rVV10, roughly, in the small cell", "above_the_lowest_eV": 1.12, "net_spin_μB": 0, "structure": "One O lies 0.69 Å beyond the sheet's outer plane of atoms, bridging two atoms, with 2 S at 1.73 Å and 1 Ti at 2.31 Å. Of the host's atoms, these have drawn apart: S–S from 2.04 to 2.59 Å."}, {"method": "r²SCAN+rVV10, roughly, in the small cell", "above_the_lowest_eV": 1.13, "net_spin_μB": 0, "structure": "One O lies 1.08 Å beyond the sheet's outer plane of atoms, in line with a site of S on the sheet's far side along the normal, with 2 S at 1.72 Å. Of the host's atoms, these have drawn apart: S–S from 2.04 to 2.52 Å."}], "the_same_neutral_atoms_as_another_defect": {"lower_by_eV": {"HSE06": 0.42, "r²SCAN+rVV10": 0.37}, "method": "HSE06", "net_spin_μB": 0, "structure": "One O lies 2.64 Å from the sheet's middle plane, with 1 S at 1.57 Å and 1 Ti at 1.94 Å. Of the host's atoms, these have drawn apart: S–Ti from 2.47 to 3.16 Å and S–Ti from 2.47 to 3.51 Å."}, "run_times": ["r²SCAN+rVV10 single point in our DFT code (64 atoms): 19 s on 4 vCPUs (AMD EPYC).", "r²SCAN+rVV10 rough relaxations of the search, up to eight in turn, in our DFT code, 18 runs (65 atoms): 247 to 3,294 s each on 4 vCPUs (AMD EPYC, Intel Xeon).", "relaxations with a learned potential, and not DFT (65 atoms): 7 s on one shared H100.", "relaxations with the learned potential PET-MAD, and not DFT (65 atoms): 112 s on 16 vCPUs (Intel Xeon).", "r²SCAN+rVV10 single point in our DFT code, 5 runs (192 to 193 atoms): 86 to 136 s each on 16 vCPUs (AMD EPYC, AMD EPYC 9R45, Intel Xeon).", "r²SCAN+rVV10 relaxation in our DFT code, 11 runs (193 atoms): 148 to 2,682 s each on 16 vCPUs (AMD EPYC, Intel Xeon, Intel Xeon 6975P-C).", "r²SCAN+rVV10 relaxation in our DFT code, in which at least one calculation stopped for want of memory, 2 runs (193 atoms): 396 to 817 s each on 16 vCPUs (AMD EPYC, Intel Xeon).", "r²SCAN+rVV10 relaxation in our DFT code (193 atoms): 248 s on 60 vCPUs (AMD EPYC).", "HSE06 single point in our DFT code (192 atoms): 16 s on one H200.", "HSE06 relaxation in our DFT code, 4 runs (193 atoms): 336 to 15,178 s each on 16 vCPUs (AMD EPYC, Intel Xeon).", "HSE06 relaxation in our DFT code, 7 runs (193 atoms): 27 to 67 s each on one H100.", "r²SCAN+rVV10 search for a lower electronic state in our DFT code, in which at least one calculation stopped for want of memory, 3 runs (193 atoms): 283 to 626 s each on 16 vCPUs (AMD EPYC, Intel Xeon).", "r²SCAN+rVV10 search for a lower electronic state in our DFT code (193 atoms): 1,040 s on 60 vCPUs (Intel Xeon).", "HSE06 search for a lower electronic state in our DFT code, in which at least one calculation stopped for want of memory (193 atoms): 3,201 s on 16 vCPUs (Intel Xeon).", "HSE06 search for a lower electronic state in our DFT code (193 atoms): 1,927 s on 60 vCPUs (Intel Xeon).", "HSE06 search for a lower electronic state in our DFT code, 3 runs (193 atoms): 60 to 202 s each on one H100.", "r²SCAN+rVV10 search for a lower electronic state in our DFT code, 2 runs (193 atoms): 34 to 99 s each on one H100.", "screened hybrid single point in our DFT code (192 atoms): 53 s on one H100.", "screened hybrid single point with a search for a lower electronic state in our DFT code, 3 runs (193 atoms): 76 to 172 s each on one H100.", "rev-vdW-DF2 single point in our DFT code (192 atoms): 164 s on 16 vCPUs (AMD EPYC 9755).", "rev-vdW-DF2 relaxation with a search for a lower electronic state in our DFT code, 3 runs (193 atoms): 163 to 350 s each on 16 vCPUs (AMD EPYC, Intel Xeon).", "r²SCAN+rVV10 spin–orbit single point in our DFT code (192 atoms): 19 s on one H100.", "r²SCAN+rVV10 spin–orbit single point with a search for a lower electronic state in our DFT code, 3 runs (193 atoms): 34 to 59 s each on one H100.", "r²SCAN+rVV10 relaxation in our DFT code (193 atoms): 29 s on one H100.", "r²SCAN+rVV10 search for a lower electronic state in our DFT code (193 atoms): 542 s on 16 vCPUs (Intel Xeon)."]}